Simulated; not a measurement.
{"formula": "BaRh6Ge4", "space_group": "P-6m2", "property": "electric field gradients and quadrupole couplings", "method": {"name": "r²SCAN", "program": "dft", "known_error": "In our tests on 74 crystals, 83 quadrupole couplings of various elements lay typically 10% from the measured ones, and within 25% four times in five, though small ones can be far off."}, "caution": "Some of these results are doubtful; see the notes after them.", "values": {"sites": null}, "structure": {"cell": {"a": 7.246, "c": 3.897}, "sites": [["Ba", "1a", 0, 0, 0], ["Rh", "3j", 0.5333, 0.4667, 0], ["Rh", "3k", 0.2039, 0.7961, 0.5], ["Ge", "1c", "1/3", "2/3", 0], ["Ge", "3k", 0.797, 0.203, 0.5]], "relaxed_in": "r²SCAN", "starting_structure": "a calculated one from the Alexandria database"}, "ground_state": {"method": "r²SCAN", "program": "dft", "energy_above_hull_meV_per_atom": 7, "magnetic_order": "none"}, "notes_on_the_results": {"notes": ["The gradients are for atoms at rest. Vzz is the tensor's principal value of largest size, in 10²¹ V/m², and η its asymmetry. C_Q is the size of eQVzz/h, for ¹³⁷Ba, which has spin 3/2 and Q = +236 mb (Stone, IAEA, INDC(NDS)-0833, 2021). A site's number counts its element's sites in the structure's order. None is given as a value, since a gradient at Ba didn't settle.", "The gradient at Ba didn't settle, since its Vzz of about +0.10 changes by 0.11 on a coarser mesh of k-points.", "Vzz at other sites: Rh1 −2.59 (with η = 0.96, so of unsure sign), Rh2 −4.62, Ge1 +2.09, Ge2 +8.25.", "At another element's site that isn't called unsure, a coarser mesh of k-points may change the gradient by up to a quarter, or by 0.04 × 10²¹ V/m² where it is small."]}, "run_times": {"this_property": ["r²SCAN single point with electric field gradients, 2 runs (11 atoms): 39 s (637 k-points) and 65 s (1,296 k-points) on 4 vCPUs (AMD EPYC)."]}}